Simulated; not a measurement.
{"formula": "RhPdPt2", "space_group": "P4/mmm", "property": "Bader charges", "method": {"name": "r²SCAN, with Bader's analysis of the density", "program": "our DFT code", "known_error": "In our tests on over 100 crystals, our DFT code's and VASP's mean charges of an element differed by 0.01 e in the median, and by about 0.3 e at most, in perchlorates, where our DFT code's match a calculation with all the electrons."}, "notes": ["A Bader charge is not an oxidation state: in a salt it's usually smaller, and in an alloy it also counts how the atoms share the space.", "Our own script averages the atoms' charges, and gives any maximum of the density on a bond between two like atoms of a non-metal or metalloid to those atoms.", "Electrons between the atoms, as in an electride, count as an atom's unless the density has a maximum there.", "The values leave out spin–orbit coupling.", "The remaining notes are on the crystal's structure and ground state.", "The magnetic orders were compared without spin–orbit coupling, which is strong on Rh, and can change which is lowest.", "r²SCAN can give a metal moments that are too large, or that the real one lacks, and can choose the wrong order."], "structure": {"cell": {"a": 3.902, "c": 3.902}, "sites": [["Rh", "1a", 0, 0, 0], ["Pd", "1c", 0.5, 0.5, 0], ["Pt", "2e", 0, 0.5, 0.5]], "relaxed_in": "r²SCAN", "starting_structure": "a calculated one from the Alexandria database"}, "values": {"mean_charges_e": {"Rh": 0.22, "Pd": 0.12, "Pt": -0.17}, "mean_basin_volumes_Å3": {"Rh": 13.8, "Pd": 13.6, "Pt": 16.0}}, "ground_state": {"method": "r²SCAN", "program": "our DFT code", "energy_above_hull_meV_per_atom": 34, "magnetic_order": "ferromagnetic"}, "run_times": {"this_property": ["Our DFT code, r²SCAN single point with Bader charges (4 atoms, 3,456 k-points, spin-polarised): 1.7 min on 4 vCPUs (Intel Xeon)."]}}